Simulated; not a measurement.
{"formula": "Hf2ZrSe6", "space_group": "C2/m", "property": "refractive index and optical absorption", "method": {"name": "r²SCAN+rVV10 by independent particles, moved to HSE06's gap, without excitons, local fields, phonons or spin–orbit coupling", "program": "dft", "known_error": "In our tests on 54 crystals with direct gaps over 1.2 eV, it missed the refractive index measured below the gap by 3% on average, while Abbe numbers were about a quarter too high, and absorption near the edge was often only half the measured."}, "notes": ["Local fields would lower the index and the absorption most for light polarised perpendicular to its layers. In our tests on four layered semiconductors, that index less the one within the layers was 0.2 to 0.6 too high, so a large birefringence may be half the real one, and a small one many times too small or of the wrong sign.", "The remaining notes are on the crystal's structure and ground state.", "With spin–orbit coupling a gap in r²SCAN+rVV10 is usually too narrow, so it needn't be nearer the real one than the gap without."], "caution": "Some of these results are doubtful; see the notes after them.", "structure": {"cell": {"a": 16.725, "b": 3.766, "c": 7.701, "beta": 105.07}, "sites": [["Hf", "4i", 0.333, 0, 0.6664], ["Zr", "2a", 0, 0, 0], ["Se", "4i", 0.1667, 0, 0.0876], ["Se", "4i", 0.1678, 0, 0.5801], ["Se", "4i", 0.4981, 0, 0.7498]], "relaxed_in": "r²SCAN+rVV10", "starting_structure": "a calculated one from the Alexandria database"}, "values": {"refractive_index_at_long_wavelengths": 3.09, "electronic_permittivity": 9.57, "refractive_index_at_589_nm": 4.28, "refractive_index_at_589_nm_by_polarisation": {"at 34° from c": 3.24, "along b": 4.7, "at 49° from a": 4.75}, "birefringence_at_long_wavelengths": 0.582, "birefringence_at_589_nm": 1.502, "abbe_number": null, "onset_of_direct_absorption_at_1_per_μm_eV": 1.94, "onset_above_band_gap_eV": 0.98, "onset_of_direct_absorption_at_10_per_μm_eV": 2.12, "direct_absorption_at_589_nm_per_μm": 9.0, "efficiency_of_an_ideal_solar_cell_0.5_μm_thick_by_direct_absorption_percent": 13.8}, "ground_state": {"method": "r²SCAN+rVV10", "program": "dft", "energy_above_hull_meV_per_atom": 9, "magnetic_order": "none"}, "notes_on_the_results": {"notes": ["Every transition is moved up by 0.36 eV, which makes the least direct gap 1.09 eV, as in HSE06. The band gap in HSE06 is 0.95 eV, and without phonons nothing is absorbed between the two.", "The transition across r²SCAN+rVV10's least direct gap, at Γ, is weak: its Kane energy 2|p|²/m is 0.07 eV, as a mean over polarisations. That is summed over the 2 transitions within about 0.03 eV of the lowest. The first transition at that point whose mean Kane energy is 1 eV or more lies 0.88 eV higher.", "Direct absorption that is under 1 per μm, but can still matter in a thick piece, begins at the least direct gap of 1.09 eV.", "Some polarisation reaches 1 per μm at 1.92 eV, and at 2.13 eV all of them do, a spread of 0.21 eV. The first polarisation lies along b and the last at 35° from c, 90° apart.", "Up to 8 eV, the mean ε₂, smoothed, has peaks of 22 at 2.6 eV and 10 at 5.9 eV.", "Light of 589 nm lies above the direct gap, so the index there is the real part of a complex one, which we haven't tested and which can change fast with the wavelength. The mean index rises by 0.8417 from 656 to 486 nm, for an Abbe number of 3.9, which doesn't count, since the crystal absorbs at or near those wavelengths.", "Sunlight (AM1.5G) offers 50.7 mA/cm² above the band gap of 0.95 eV, of which a film 500 nm thick on a mirror, with no reflection at its front, absorbs 23.2 by direct transitions. With only the radiative loss of a perfect absorber with that gap, a film's efficiency would be 13.8%.", "Spin–orbit coupling, which is left out, narrows the least direct gap by 0.19 eV, and may move the onsets by as much. The absorption at 589 nm could then be much stronger.", "The onsets share the error of HSE06's gap. In our tests on 27 semiconductors to which it gave under 1 eV, HSE06 missed the measured gap by 0.2 eV on average.", "The remaining notes are on the crystal's structure and ground state.", "At its size, the gap in r²SCAN+rVV10 is typically 20 to 40% too narrow, by our tests, and can be under half the real one."]}, "run_times": {"this_property": ["HSE06 single point with band energies (9 atoms, 80 k-points, bands at 5 k-points): 35 s on 16 vCPUs (AMD EPYC).", "r²SCAN+rVV10 single point with independent-particle optics, 2 runs (9 atoms, 160 k-points): 52 s (1 k-point for the optics, 30 empty bands) and 16 min (58 empty bands) on 4 vCPUs (AMD EPYC).", "Together these used 79 vCPU-minutes."]}}